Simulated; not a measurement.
{"property": "capture of carriers at a defect's level", "host": "wurtzite GaN", "formula": "GaN", "space_group": "P6_3mc", "defect": "O on a site of N next to a vacancy of Ga", "symbol": "O_N–v_Ga", "level": "(0/-1)", "series": ["Capture at the levels of O_N–v_Ga in wurtzite GaN", "Capture at the (0/-1) level of O_N in wurtzite GaN, alone and with a neighbouring defect", "Capture at the (0/-1) level of v_Ga in wurtzite GaN, alone and with a neighbouring defect"], "method": "Every value is calculated by DFT, and not measured, in our plane-wave PAW DFT code. Each is under its method's name: the screened hybrid HSE06; DD-r²SCAN, which is r²SCAN with a share of 1/ε∞ = 0.184 of unscreened exact exchange; the middle-range hybrid HISS; or plain r²SCAN, whose gap is too narrow. The cell has 156 sites, on r²SCAN's lattice, with one mean-value k-point and smooth cutoffs centred on 510 eV (HSE06 and HISS) and 540 eV (DD-r²SCAN and r²SCAN). Each charge's start came from a search of many sites, shapes and spins in r²SCAN and HSE06, on an earlier build. HSE06 relaxed those starts. To find two states that a downhill path joins, one charge's structure is then given the other charge and relaxed. Each method relaxed both states at those spins, and followed each along the line through the minima, with closed shells kept unpolarised. Lower electronic states were searched for at both minima's structures, and not at the other points. The points take a looser SCF tolerance than the default, which moved a test's energy by under 0.2 meV. Where the carrier leaves its orbital on the defect, the difference of the two curves is extended as a straight line. Levels have Kumagai and Oba's correction (Phys. Rev. B 89, 195205), and count from that method's own band edges. The ions beyond the cell are added, as a second vibration that a point charge displaces, to the relaxation energies, Huang–Rhys factors, light, barriers and cross-sections. Cross-sections follow Alkauskas, Yan and Van de Walle (Phys. Rev. B 90, 075202), on each method's anharmonic curves. All take HSE06's electron–phonon coupling with the bands within 26 meV of the edge, uncorrected for the cell's charge, and a point charge's Sommerfeld factor at HSE06's harmonic mean mass. That analysis is by our own code. There is no spin–orbit coupling, dispersion term, vibrational entropy or narrowing of the gap by vibrations.", "lab_check": {"result": "This kind missed most of the marks that were set before it was compared with measurements. Only its levels passed. The figures are HSE06's, mostly for Si, Ge and GaN, and no gate oxide or silicon nitride was checked.", "levels": "Passed in HSE06 and DD-r²SCAN, and missed in the other two. 55 of 57 were found, and missed by 0.13 eV on average (10% of the gap), and by up to 0.67. DD-r²SCAN's missed by 0.13, HISS's by 0.18 and r²SCAN's by 0.28. Differences within a host missed by 0.14 eV, which is 90% of their mean size, though those over 0.2 eV had the right sign in 93% of pairs. The only three in oxides (Ga₂O₃ and ZnO) were all about 0.4 eV too shallow (34 to 71% of their depth). HSE06's gaps of GaN and AlN are 8% too narrow, and the other hybrids' 5 to 16% too wide. Oxides' gaps may be further off.", "relaxation_energies": "Missed. 20 were too large by 0.17 eV on average (53% of the measured mean), as an offset and not a factor, and the other hybrids' were larger still. In GaN about 0.07 eV of that comes from how the measured ones are defined. Changes within a host were good to 28%, and those over 0.1 eV had the right sign in 96% of pairs. Ten phonon energies were 37% too low, largely as they leave out the ions beyond the cell.", "light": "Missed. All 16 energies were too low, by 0.45 eV on average (17%; DD-r²SCAN's missed by 12% and HISS's by 11%) and by up to 1.3 in ZnO, though changes over 0.2 eV within a host all had the right sign. Ten widths in GaN were within 11% on average, but their order was unreliable.", "cross_sections": "Missed badly. 30 of 44 got a value. The 16 that release under three times their relaxation energy were off by a median factor of 10, and by up to 10⁵. The other 14 were off by a median factor of about 6,000, and by up to 10¹⁰ or more, nearly all too low, as were all 7 at attractive centres.", "barriers": "Missed. The cross-sections' own had a value for only 11, which missed by 0.02 eV on average, or as much as their size. Of the 16 classical barriers on the curves, 8 were under 0.1 eV, and the rest were 0.12 to 2.3 eV. So a high barrier or a small cross-section here doesn't show that the real capture is slow."}, "known_error": "A random sample, of 69 levels of 25 defects, was repeated in HSE06 in a cell about twice as large, at one k-point. In gaps over 2 eV the levels moved by 0.3% of the gap on average, the relaxation energies by 1.5% of their mean and the barriers by 5% of theirs. In narrower gaps those were 1.3%, 7% and 27%, the last mostly in a few cases. Cross-sections typically moved under twofold, but at worst by over 10⁵ (in Ge). By the later, fuller set of those repeats, about one in nine distances between the minima, and one in seven Huang–Rhys factors, moved by 10% or more. Searching 26 crossings in all coordinates changed their barriers by about 20% of their mean, and lowered 5 by over 0.1 eV. In a small cell, VASP's HSE06 repeated 172 sums of the two relaxation energies to 0.3% of their mean in the wider gaps, and to 0.5% in the narrower. In one more it ended in another electronic state, and was 55% higher. A barrier that rests on an extended curve is rough. Searching 61 defects again, with three times the random moves, found a lower state at 7 of their 183 stable charges (4%).", "definitions": "Q is the mass-weighted distance along the straight line from the higher charge's minimum (x = 0) to the lower's (x = 1). A charge's relaxation energy is its energy at the other's structure above its own minimum. Its phonon energy is from the cell's curvature along Q about that minimum, and its Huang–Rhys factor counts the phonons in its relaxation. A barrier on the curves is the least classical energy at which the two states meet, with the carrier at its band's edge. Tunnelling or a crossing off the line can make a real activation energy far lower, and a repulsive centre's field adds to it. Marcus's is (released − λ)²/4λ, for the mean relaxation energy λ, where the two are within twofold. A capture is inverted if it releases more than the final charge's relaxation energy. Light's energies are vertical ones, between the level and that band's edge. They're given where they lie in the gap and both charges keep the carrier on the defect, and don't show that it glows. A width is at half height, for a Gaussian. It takes one vibration along the line for all those in the cell, and so is narrower than they would give wherever soft and stiff ones both take part. A cross-section is for direct capture by many phonons alone, into one final structure, and is the coefficient over √(3kT/m), with the density-of-states mass. It leaves out capture through excited or hydrogen-like states, other vibrations, Auger capture and light, so a real one can be far larger. The carrier is taken to be in its band, though many oxides trap holes by themselves. A host's atom between the sites, with an empty site beside it, has sometimes just swung aside by about 1 Å, with its bonds whole. A small v is a vacancy.", "notes_with_values_in_HSE06_unless_they_name_another_method": ["Some of these results are doubtful; see the notes after them."], "band_gap_eV": {"HSE06": 3.21, "DD-r²SCAN": 3.69, "HISS": 4.06, "r²SCAN": 2.36}, "level_above_valence_band_eV": {"HSE06": 1.43, "DD-r²SCAN": 1.73, "HISS": 1.87, "r²SCAN": 0.98}, "distance_between_the_minima_u½Å": {"HSE06": 1.72, "DD-r²SCAN": 1.75, "HISS": 1.8, "r²SCAN": 1.35}, "longest_move_of_an_atom_Å": {"HSE06": 0.12, "DD-r²SCAN": 0.12, "HISS": 0.11, "r²SCAN": 0.07}, "part_of_each_relaxation_energy_from_ions_beyond_the_cell_eV": 0.14, "states": [{"charge": 0, "net_spin_μB": 2, "structure_in_HSE06": "One O lies on a 4-fold site of N, with 3 Ga at 1.90 Å. A 4-fold site of Ga is empty, 2.21 Å from the O.", "relaxation_energy_eV": {"HSE06": 0.5, "DD-r²SCAN": 0.57, "HISS": 0.71, "r²SCAN": 0.36}, "phonon_energy_meV": {"HSE06": 35, "DD-r²SCAN": 36, "HISS": 38, "r²SCAN": 30}, "Huang_Rhys_factor": {"HSE06": 12.0, "DD-r²SCAN": 13.0, "HISS": 16.0, "r²SCAN": 9.0}}, {"charge": -1, "net_spin_μB": 1, "structure_in_HSE06": "One O lies on a 4-fold site of N, with 3 Ga at 1.89 to 1.90 Å. A 4-fold site of Ga is empty, 2.23 Å from the O.", "relaxation_energy_eV": {"HSE06": 0.57, "DD-r²SCAN": 0.64, "HISS": 0.74, "r²SCAN": 0.37}, "phonon_energy_meV": {"HSE06": 37, "DD-r²SCAN": 38, "HISS": 40, "r²SCAN": 35}, "Huang_Rhys_factor": {"HSE06": 13.0, "DD-r²SCAN": 15.0, "HISS": 16.0, "r²SCAN": 7.9}}], "electron_capture": {"reaction": "O_N–v_Ga(0) + e⁻ → O_N–v_Ga(-1)", "centre": "neutral", "energy_released_eV": {"HSE06": 1.78, "DD-r²SCAN": 1.96, "HISS": 2.18, "r²SCAN": 1.38}, "barrier_rests_on_an_extended_curve_in": "HSE06, DD-r²SCAN, HISS and r²SCAN", "barrier_on_the_curves_eV": {"HSE06": "0.6 to 1.2, by where the extension begins"}, "Marcus's_barrier_eV": {"HSE06": 0.73, "DD-r²SCAN": 0.76, "HISS": 0.73, "r²SCAN": 0.71}, "emitted_light_eV": {"HSE06": 1.22, "DD-r²SCAN": 1.32, "HISS": 1.44, "r²SCAN": 1.02}, "its_width_at_0_K_eV": {"DD-r²SCAN": 0.4, "HISS": 0.45, "r²SCAN": 0.32}, "absorbed_light_that_frees_the_carrier_eV": {"HSE06": 2.28, "DD-r²SCAN": 2.53, "HISS": 2.89, "r²SCAN": 1.75}, "doubts_on_the_cross_section": "The coupling along the line is very weak, as it is where symmetry forbids it, so other vibrations, or a band just past the edge, may carry the capture.", "direct_multiphonon_cross_section_at_300_K_cm²": {"DD-r²SCAN": 1.3e-24, "HISS": 1.6e-24, "r²SCAN": 7.7e-24}, "its_range_among_the_hybrids_in_decades": 0.1, "in_HSE06": {"coupling_eV_per_u½Å": 0.0007, "coupling_taken_at": "O_N–v_Ga(-1)", "Sommerfeld_factor_at_300_K": 1.0}}, "hole_capture": {"reaction": "O_N–v_Ga(-1) + h⁺ → O_N–v_Ga(0)", "centre": "attractive", "energy_released_eV": {"HSE06": 1.43, "DD-r²SCAN": 1.73, "HISS": 1.87, "r²SCAN": 0.98}, "barrier_rests_on_an_extended_curve_in": "HSE06, DD-r²SCAN and HISS", "barrier_on_the_curves_eV": {"HSE06": "0.7 to 1.1, by where the extension begins", "DD-r²SCAN": "0.5 to 1.0, by where the extension begins"}, "Marcus's_barrier_eV": {"HSE06": 0.38, "DD-r²SCAN": 0.52, "HISS": 0.46, "r²SCAN": 0.26}, "emitted_light_eV": {"HSE06": 0.93, "DD-r²SCAN": 1.16, "HISS": 1.17, "r²SCAN": 0.62}, "its_width_at_0_K_eV": {"HSE06": 0.33, "HISS": 0.43, "r²SCAN": 0.33}, "absorbed_light_that_frees_the_carrier_eV": {"HSE06": 2.0, "DD-r²SCAN": 2.37, "HISS": 2.62, "r²SCAN": 1.35}, "doubts_on_the_cross_section": "An attractive centre often captures much faster through its hydrogen-like states.", "direct_multiphonon_cross_section_at_300_K_cm²": {"HISS": 1.5e-18, "r²SCAN": 2.5e-16}, "in_HSE06": {"coupling_eV_per_u½Å": 0.063, "coupling_taken_at": "O_N–v_Ga(-1)", "Sommerfeld_factor_at_300_K": 12.0}}, "agreement_between_methods": {"the_level_lies": {"in the gap's lower half": "HSE06, DD-r²SCAN, HISS and r²SCAN"}, "the_lower_barrier_on_the_curves_is": {"the hole's": "HISS and r²SCAN"}, "the_electron's_capture_is": {"inverted": "HSE06, DD-r²SCAN, HISS and r²SCAN"}, "the_hole's_capture_is": {"inverted": "HSE06, DD-r²SCAN, HISS and r²SCAN"}, "range_of_λ_among_the_hybrids_as_percent_of_its_mean": 31}, "atoms_in_HSE06": {"orbital_that_takes_the_carrier": "By Löwdin's projections at x = 0.5 and one k-point, which can make like atoms differ, it has 60% on N2 (mostly p) and 13% on N1 (mostly p), and 4% on the half of the atoms that is furthest from the defect.", "bonds_and_near_distances_that_change_most_Å_from_0_to_-1": ["N2–N3 3.604 → 3.507", "Ga5–N2 1.934 → 1.853", "N2–O1 3.611 → 3.534", "Ga6–N2 1.924 → 1.855", "Ga4–N2 1.923 → 1.856", "N1–O1 3.466 → 3.524", "Ga5–N5 1.932 → 1.974", "N6–Ga4 1.953 → 1.989", "Ga4–N4 1.937 → 1.971"], "shortest_distances_between_a_vacancy's_neighbours_Å": ["N–N 3.44 → 3.41 (3.18 in the perfect crystal)", "N–N 3.44 → 3.50 (3.18 in the perfect crystal)", "N–O 3.47 → 3.52 (3.18 in the perfect crystal)", "N–N 3.60 → 3.51 (3.18 in the perfect crystal)", "N–O 3.61 → 3.53 (3.18 in the perfect crystal)", "N–O 3.61 → 3.63 (3.18 in the perfect crystal)"], "columns": "atom | place at x = 0, in Å from the defect's middle | move to x = 1, in Å | moments at x = 0 and 1, in μB | Bader charges likewise", "nearest_atoms": ["O1 | 0.00 1.04 -0.37 | 0.01 0.02 -0.01 | 0.00 0.00 | -1.35 -1.34", "Ga1 | 0.00 0.82 -2.26 | 0.00 -0.02 0.00 | 0.00 0.00 | 1.75 1.75", "Ga2 | -1.61 1.74 0.37 | 0.00 -0.02 0.00 | 0.00 0.00 | 1.75 1.75", "Ga3 | 1.61 1.74 0.37 | 0.00 0.01 0.00 | 0.00 0.00 | 1.75 1.75", "N1 | 0.00 -1.06 2.39 | 0.02 0.02 0.06 | 0.11 0.02 | -1.62 -1.66", "N2 | -1.80 -2.09 -0.35 | 0.11 0.06 0.03 | 0.74 0.03 | -1.23 -1.65", "N3 | 1.80 -2.09 -0.35 | 0.01 0.00 -0.01 | 0.74 0.75 | -1.23 -1.22", "N4 | -3.17 0.80 -0.28 | 0.00 -0.01 0.00 | 0.00 0.00 | -1.69 -1.69", "N5 | 0.00 -1.02 -2.84 | -0.01 -0.01 -0.01 | 0.01 0.01 | -1.67 -1.67", "Ga4 | -3.21 -1.01 0.40 | 0.08 -0.06 -0.04 | 0.03 0.00 | 1.70 1.69", "Ga5 | -1.59 -1.96 -2.27 | -0.01 -0.01 0.10 | 0.03 0.00 | 1.70 1.68", "Ga6 | -1.58 -3.85 0.40 | -0.01 0.09 -0.04 | 0.03 0.00 | 1.70 1.69", "N6 | -4.78 -1.96 -0.27 | -0.02 0.00 0.00 | 0.03 0.00 | -1.68 -1.69"]}, "curves_in_HSE06": {"columns": "x | Q in u½Å | the cell's energy in eV above its own minimum, of O_N–v_Ga(0) | of O_N–v_Ga(-1). Brackets mark a point that the curve leaves out, as one charge's electrons are changing their state there or before it, and a dash one that wasn't obtained.", "points": ["-2.48 | -4.27 | 2.587 | –", "-1.80 | -3.10 | 1.392 | –", "-1.18 | -2.02 | 0.598 | –", "-0.58 | -1.00 | 0.146 | (0.682)", "0.00 | 0.00 | 0.000 | (0.422)", "0.25 | 0.43 | 0.026 | 0.261", "0.50 | 0.86 | 0.102 | 0.120", "0.75 | 1.29 | 0.218 | 0.030", "1.00 | 1.72 | 0.356 | 0.000", "1.54 | 2.65 | 0.704 | 0.146", "2.08 | 3.59 | (1.256) | 0.605", "2.64 | 4.55 | – | 1.402", "3.23 | 5.56 | – | 2.600"]}, "host_crystal": {"primitive_cell_Å": ["3.1839 0.0000 0.0000", "-1.5920 2.7574 0.0000", "0.0000 0.0000 5.1846"], "supercell_matrix": [[3, -1, 1], [-2, -3, 2], [1, -2, -2]], "nearest_image_Å": 12.6, "means_over_directions_in_r²SCAN": {"optical_permittivity": 5.43, "static_permittivity": 9.95, "mean_longitudinal_optical_phonon_meV": 91}, "masses_of_one_band_and_valley_in_HSE06": {"electron": {"density_of_states": 0.2, "harmonic_mean": 0.2}, "hole": {"density_of_states": 1.4, "harmonic_mean": 0.51}}}, "notes_on_the_results": {"notes_with_values_in_HSE06_unless_they_name_another_method": ["In the search for starts O_N–v_Ga(0) had another spin within 0.1 eV, so its spin is undecided.", "In HSE06 the range of the electron's barrier includes an extension from a point at which two orbitals seem to mix, which tends to be too high.", "In HSE06 the carrier moves to other atoms on the way to the valence band, and the curves follow it. Its first orbital might give a lower barrier.", "In HSE06 the carrier changes its orbital on the defect between the minima. The curves keep to one orbital, so barriers beyond that change are less sure.", "In DD-r²SCAN the range of the hole's barrier includes an extension from a point at which two orbitals seem to mix, which tends to be too high.", "In DD-r²SCAN the curves leave out one or more points at or between the minima, from where the energy or slope breaks from their trend, so barriers beyond that are less sure."]}, "run_times": ["HSE06 relaxation and search for lower electronic states in our DFT code, 3 runs (155 atoms): 24 to 33 s each on one H100.", "HSE06 in our DFT code: both charges' relaxations, the points of both curves, and the searches for lower electronic states (155 atoms): 248 s on one H100.", "HSE06 relaxation of the perfect supercell, and band edges in the primitive cell, in our DFT code (156 atoms): 16 s on one H200.", "HSE06 electron–phonon couplings with the band edges in our DFT code (155 atoms): 169 s on one H100.", "DD-r²SCAN in our DFT code: both charges' relaxations, the points of both curves, and the searches for lower electronic states (155 atoms): 258 s on one H100.", "DD-r²SCAN relaxation of the perfect supercell, and band edges in the primitive cell, in our DFT code (156 atoms): 14 s on one H200.", "HISS in our DFT code: both charges' relaxations, the points of both curves, and the searches for lower electronic states (155 atoms): 271 s on one H100.", "HISS relaxation of the perfect supercell, and band edges in the primitive cell, in our DFT code (156 atoms): 27 s on one H200.", "r²SCAN in our DFT code: both charges' relaxations, the points of both curves, and the searches for lower electronic states (155 atoms): 1,308 s on 32 vCPUs (AMD EPYC 9755).", "r²SCAN relaxation of the perfect supercell, and band edges in the primitive cell, in our DFT code (156 atoms): 72 s on 32 vCPUs (Intel Xeon)."]}